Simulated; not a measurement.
{"formula": "C17H12ClNO", "space_group": "P-1", "property": "orbital make-up of the electronic states", "method": {"name": "r²SCAN+rVV10, with Löwdin's projections of the states", "program": "our DFT code", "known_error": "In our tests on 61 crystals, our DFT code and VASP agreed within 0.05 eV on a centre and 1 point on a share nine times in ten, but another choice of orbitals often changes a share by 10 to 60% of itself, and typically moves a centre by 0.1 eV, or by 0.3 for an early metal's d and 0.7 for a metal's p."}, "notes": ["Our DFT code projects the states on free atoms' orbitals, made orthogonal by Löwdin's method, and our own script averages over energy, so counts and shares are approximate.", "A shell's centre is the mean energy of the middle 80% of its filled states, over all its element's atoms, and its marks are the means around their 10% and 90% points. Its count includes its share of the bonds, so a formally empty shell has one too.", "Energies are from the valence-band top, and states are counted down to −12 eV. A shell may have gaps between its marks, so its centre is a mean and needn't be a level. Weight in a distant band can pull a mark far out, and the centre too.", "The shares of the highest filled and the lowest empty state are means over any states that are degenerate with them. Those within 0.3 eV can differ, since a flatter band nearby can outweigh that state.", "The rest of the states lies in shells that aren't named, such as most elements' outer s, or in no orbital, as between the atoms.", "The remaining notes are on the crystal's structure and ground state.", "In a crystal of molecules, the gap in r²SCAN+rVV10 was typically 35 to 45% narrower than by G₀W₀ in our tests."], "caution": "Some of these results are doubtful; see the notes after them.", "structure": {"cell": {"a": 5.042, "b": 10.343, "c": 13.203, "alpha": 72.76, "beta": 80.87, "gamma": 82}, "sites": [["C", "2i", 0.049, 0.1365, 0.1611], ["C", "2i", 0.0516, 0.0629, 0.6873], ["C", "2i", 0.0833, 0.9833, 0.7944], ["C", "2i", 0.1111, 0.983, 0.3706], ["C", "2i", 0.1541, 0.2717, 0.5345], ["C", "2i", 0.1857, 0.5023, 0.3294], ["C", "2i", 0.1933, 0.1815, 0.6432], ["C", "2i", 0.2047, 0.1779, 0.2198], ["C", "2i", 0.2108, 0.5806, 0.2236], ["C", "2i", 0.2352, 0.1003, 0.3253], ["C", "2i", 0.2501, 0.0245, 0.8534], ["C", "2i", 0.361, 0.2152, 0.7026], ["C", "2i", 0.3485, 0.537, 0.8082], ["C", "2i", 0.3739, 0.6147, 0.7023], ["C", "2i", 0.3883, 0.1371, 0.8082], ["C", "2i", 0.3939, 0.4042, 0.3672], ["C", "2i", 0.4428, 0.5603, 0.1558], ["H", "2i", 0.0232, 0.1955, 0.0797], ["H", "2i", 0.0047, 0.5169, 0.3822], ["H", "2i", 0.0505, 0.6575, 0.1943], ["H", "2i", 0.1372, 0.9245, 0.4517], ["H", "2i", 0.1689, 0.5524, 0.8619], ["H", "2i", 0.2122, 0.6906, 0.673], ["H", "2i", 0.2709, 0.9634, 0.9348], ["H", "2i", 0.304, 0.2705, 0.186], ["H", "2i", 0.3598, 0.1332, 0.371], ["H", "2i", 0.4698, 0.3048, 0.6688], ["H", "2i", 0.4378, 0.7103, 0.4978], ["H", "2i", 0.5196, 0.1664, 0.8532], ["O", "2i", 0.0686, 0.7008, 0.4983], ["N", "2i", 0.3809, 0.3224, 0.4738], ["Cl", "2i", 0.4729, 0.6601, 0.0237]], "relaxed_in": "r²SCAN+rVV10", "starting_structure": "a measured one from the Crystallography Open Database"}, "values": {"filled_shells": {"C 2p": {"electrons_per_atom": 2.8, "centre_eV": -4.94, "lower_mark_eV": -9.7, "upper_mark_eV": -1.1}, "H 1s": {"electrons_per_atom": 0.7, "centre_eV": -6.09, "lower_mark_eV": -10.2, "upper_mark_eV": -3.3}, "O 2p": {"electrons_per_atom": 4.7, "centre_eV": -3.44, "lower_mark_eV": -7.2, "upper_mark_eV": -0.9}, "N 2p": {"electrons_per_atom": 3.7, "centre_eV": -6.06, "lower_mark_eV": -10.6, "upper_mark_eV": -1.1}, "Cl 3p": {"electrons_per_atom": 5.1, "centre_eV": -3.48, "lower_mark_eV": -6.9, "upper_mark_eV": -1.8}}, "shares_within_0.3_eV_of_the_valence_band_top_percent": {"C 2p": 82, "N 2p": 9, "Cl 3p": 5, "O 2p": 3, "the rest": 1}, "shares_within_0.3_eV_of_the_conduction_band_bottom_percent": {"C 2p": 87, "O 2p": 6, "N 2p": 2, "the rest": 4}, "shares_of_the_highest_filled_state_percent": {"C 2p": 92, "N 2p": 4, "Cl 3p": 2, "O 2p": 2, "the rest": 1}, "shares_of_the_lowest_empty_state_percent": {"C 2p": 88, "O 2p": 5, "N 2p": 2, "the rest": 4}}, "ground_state": {"method": "r²SCAN+rVV10", "program": "our DFT code", "energy_above_hull_meV_per_atom": 216, "magnetic_order": "none"}, "notes_on_the_results": {"notes": ["What a shell has below the lowest energy that is counted, as in the 2s bands of N, O and F, is left out, so its count can be short. That limit may run through a band here, so the marks and centres of H 1s and N 2p may depend on it."]}, "run_times": {"this_property": ["Our DFT code, r²SCAN+rVV10 single point with density of states (64 atoms, 45 k-points, 330-point k-mesh for the density of states): 3.0 min on 16 vCPUs (Intel Xeon)."]}}